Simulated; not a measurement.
{"formula": "PtS2", "space_group": "Fd-3m", "property": "dielectric response", "method": {"name": "r²SCAN perturbation theory, at 0 K", "program": "dft", "known_error": "In our tests against measurements, in r²SCAN, electronic permittivities over 5, in transition metals' compounds, were typically 16% too high (12 crystals), and static ones under 20 in those compounds were 13% off (10, mostly measured at room temperature)."}, "notes": ["The indices and the reflectance, at normal incidence, hold well below the gap and above the vibrations, and the polarisability is by Clausius and Mossotti's relation.", "Tensors have x along a and y in the plane of a and b, and a Born tensor is that of the atom at its site's listed position, with a row for each direction of the field.", "The listed frequencies are harmonic, at Γ and transverse, with each degenerate set given once. Stability away from Γ wasn't calculated.", "The values leave out spin–orbit coupling.", "The remaining notes are on the crystal's structure and ground state.", "The gap in r²SCAN is typically 20 to 30% too narrow, by our tests."], "caution": "Some of these results are doubtful; see the notes after them.", "values": {"static_permittivity": 11.6, "electronic_permittivity": 10.5, "ionic_permittivity": 1.06, "refractive_index": 3.24, "principal_refractive_indices": [3.239, 3.239, 3.239], "birefringence": 0.0, "reflectance_below_the_gap": 0.279, "electronic_polarisability_Å3_per_formula_unit": 11.3, "static_permittivity_tensor": [[11.6, 0, 0], [0, 11.6, 0], [0, 0, 11.6]], "electronic_permittivity_tensor": [[10.5, 0, 0], [0, 10.5, 0], [0, 0, 10.5]], "born_charges_e": [{"site": "Pt", "mean": 1.86, "tensor": [[1.86, 1.05, 1.05], [1.05, 1.86, 1.05], [1.05, 1.05, 1.86]]}, {"site": "S", "mean": -0.93, "tensor": [[-0.93, 0.61, 0.61], [0.61, -0.93, 0.61], [0.61, 0.61, -0.93]]}], "infrared_active_frequencies_cm-1": [163, 314, 322], "permittivity_that_each_adds": [0.05, 1.01, 0.01], "other_optical_frequencies_cm-1": [94, 166, 218, 282, 284, 296, 318, 322, 331, 348, 353], "highest_polar_longitudinal_frequency_cm-1": 330}, "measured": ["Measured on PtS2 (P-3m1): highest zone-centre phonon 343 cm⁻¹ (film, Raman)."], "structure": {"origin_choice": 2, "cell": {"a": 10}, "sites": [["Pt", "16c", 0, 0, 0], ["S", "32e", 0.2385, 0.2385, 0.2385]], "relaxed_in": "r²SCAN", "starting_structure": "a calculated one from the Alexandria database"}, "ground_state": {"method": "r²SCAN", "program": "dft", "energy_above_hull_meV_per_atom": 0, "magnetic_order": "none"}, "notes_on_the_results": {"notes": ["The k-mesh may be coarse for the vibrations. It wasn't refined further, since a small error in their forces would change the static permittivity by under 4%.", "Of the 1.06 that the ions add to the mean permittivity, 1.01 comes from the vibration at 314 cm⁻¹ (kinetic energy 84% S and 16% Pt). The polar vibrations' mean frequency, weighted by what each adds and taken over inverse squares, is 315 cm⁻¹. That leaves out those under 314 cm⁻¹, which together add only 0.05.", "The lowest optical vibration's kinetic energy is 81% Pt and 19% S, and the highest one's 100% S.", "The structure's symmetry forbids piezoelectricity."]}, "run_times": {"this_property": ["r²SCAN DFPT Γ-point phonons, permittivity and Born charges with their ground state (12 atoms, 4×4×4 k-mesh, further k-points of its own for the field's response): 28 s on 16 vCPUs (Intel Xeon)."]}}